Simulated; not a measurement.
{"formula": "RbYNiS3", "space_group": "P2_1/m", "property": "magnetic ground state among collinear orders", "method": {"name": "r²SCAN+rVV10", "program": "dft", "known_error": "On insulators without a U in our tests, it told rightly whether a magnet has a net moment or is an antiferromagnet in 124 of 135, missed measured ordered moments by 0.4 μB on average, and gave an order to 9 of 22 that really have none. Its competing phases and elements may have used any of our builds. Put on one zero, their energies agreed within 0.13 meV per atom in nine of ten, but about one magnetic run in fifty ended in another state."}, "notes": ["The moments are spins alone, and a site's is that within a sphere whose radius is about 0.4 of its atom's shortest bond.", "A label such as S1 counts that element's sites, in the structure's order.", "r²SCAN's large moments can open a gap in a chalcogenide or pnictide of Fe, Co or Ni that is really a metal, as FeSe is, though a real gap may also be over twice as wide."], "caution": "Some of these results are doubtful; see the notes after them.", "structure": {"cell": {"a": 8.978, "b": 3.931, "c": 9.199, "beta": 108.3}, "sites": [["Rb", "2e", 0.198, 0.25, 0.2309], ["Y", "2e", 0.6666, 0.25, 0.1442], ["Ni", "2e", 0.0798, 0.25, 0.5912], ["S", "2e", 0.1206, 0.25, 0.8476], ["S", "2e", 0.5365, 0.25, 0.8377], ["S", "2e", 0.8228, 0.25, 0.4637]], "relaxed_in": "r²SCAN+rVV10", "starting_structure": "a calculated one from the Open Quantum Materials Database"}, "values": {"magnetic_order": "antiferromagnetic", "kind_of_order_is_decided_in_this_method": true, "net_moment_μB_per_formula_unit": 0.0, "site_moments_μB": {"Ni": [1.06, -1.06], "S1": [0.08, -0.08], "S3": [0.09, -0.09]}, "list_of_orders": [{"order": "spins opposed in 1/4 of the Ni–Ni pairs at 2.70 Å, 1/4 at 8.28 Å and 1/4 at 8.54 Å", "energy_meV_per_magnetic_atom": -5.4}, {"order": "spins opposed in none of the Ni–Ni pairs at 2.70 Å, all at 8.28 Å and all at 8.54 Å", "energy_meV_per_magnetic_atom": -1.5}, {"order": "parallel spins (1.3 μB on Ni)", "energy_meV_per_magnetic_atom": 0}, {"order": "spins opposed in none of the Ni–Ni pairs at 2.70 Å, all at 8.28 Å and none at 8.54 Å", "energy_meV_per_magnetic_atom": 0.1}, {"order": "the ground state's order (spins opposed in half of the Ni–Ni pairs at 2.70 Å, half at 8.28 Å and half at 8.54 Å)", "energy_meV_per_magnetic_atom": 0.5}, {"order": "spins opposed in all of the Ni–Ni pairs at 2.70 Å, all at 8.28 Å and none at 8.54 Å", "energy_meV_per_magnetic_atom": 58}]}, "ground_state": {"method": "r²SCAN+rVV10", "program": "dft", "energy_above_hull_meV_per_atom": 84}, "notes_on_the_results": {"notes": ["By their coarse meshes of k-points, the list's energies can be several meV off.", "Spins are opposed in half of the Ni–Ni pairs at 2.69 Å. The spins form alternating (012) layers, 2.9 Å apart.", "This is the lowest state found from 11 collinear starts. The list's distances and energies, per Ni, are from rougher runs with fewer k-points, on the structure relaxed from parallel spins. With the two compared states relaxed and with the full k-points, this state lies 16.8 meV per Ni below parallel spins. The order that is lowest in the list ends 2.7 meV per Ni above this one. The list leaves out further states, from +1.5 up.", "By our own fit to the orders' energies, the couplings compete. So a non-collinear order, which this search leaves out, may be lower.", "In its magnetic order, a distortion strains the crystal by up to 0.5% and shifts atoms by up to 0.02 Å, which is averaged out in the structure that is given."]}}